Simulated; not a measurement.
{"formula": "RhAsO4", "space_group": "I4_1md", "property": "Seebeck coefficient against doping and temperature", "of": {"carriers": "holes"}, "method": {"name": "Boltzmann equation at a constant relaxation time, on r²SCAN's bands with spin–orbit coupling", "program": "The DFT code and BoltzTraP2 26.3.1", "known_error": "In our tests on 18 doped crystals with gaps under 1 eV in r²SCAN, it missed 76 measured coefficients by 24 μV/K in the median, and nine in ten by under 100."}, "notes": ["BoltzTraP2 interpolated the bands from 117 k-points that symmetry leaves distinct, and misses further points near the edges by about 1 meV.", "The undoped values hang on the gap, and the coefficient above all on the assumption that electrons and holes have the same relaxation time.", "Each mass is that of one parabolic band with as many holes and the same conductivity or Seebeck coefficient. Those are of the holes alone, and count the undoped crystal's own among them.", "The values without an axis are for grains of all orientations side by side.", "While one sign of carrier conducts, the coefficient depends on how the relaxation time changes with energy, and not on its length. The second set of values has scattering in proportion to the density of states, which in doped crystals missed measurements by more, nearly always falling short, and sometimes had the wrong sign.", "Doping only moves the Fermi level in the static crystal's bands, which is crude at 10²¹ per cm³. Phonon drag and polarons are left out, and whether the crystal can be so doped or so heated isn't calculated."], "caution": "Some of these results are doubtful; see the notes after them.", "values": {"net_doping_per_cm3": [1e+18, 1e+19, 1e+20, 1e+21], "seebeck_coefficient_microvolt_per_K": {"300 K": [189, 468, 285, 126], "600 K": [-191, -149, 253, 195], "900 K": [-164, -161, -87, 203]}, "seebeck_coefficient_with_scattering_by_density_of_states_microvolt_per_K": {"300 K": [-423, 303, 211, 42], "600 K": [-258, -274, -232, 98], "900 K": [-188, -191, -224, -116]}, "seebeck_coefficient_by_axis_microvolt_per_K": {"a": {"300 K": [120, 466, 285, 125], "600 K": [-209, -175, 228, 194], "900 K": [-174, -172, -113, 195]}, "c": {"300 K": [417, 472, 283, 128], "600 K": [-96, -19, 320, 198], "900 K": [-116, -106, 21, 224]}}, "conductivity_over_relaxation_time_1e18_per_ohm_m_s": {"300 K": [0.018, 0.1, 0.97, 8.0], "600 K": [0.76, 0.65, 0.75, 5.5], "900 K": [3.1, 2.9, 2.2, 4.4]}, "conductivity_over_relaxation_time_by_axis_1e18_per_ohm_m_s": {"a": {"300 K": [0.021, 0.1, 1.0, 8.4], "600 K": [0.97, 0.81, 0.82, 5.8], "900 K": [3.9, 3.7, 2.6, 4.6]}, "c": {"300 K": [0.013, 0.089, 0.87, 7.1], "600 K": [0.36, 0.33, 0.62, 4.9], "900 K": [1.5, 1.5, 1.2, 3.9]}}, "undoped_seebeck_coefficient_microvolt_per_K": {"300 K": -289, "600 K": -195, "900 K": -165}, "undoped_seebeck_coefficient_with_scattering_by_density_of_states_microvolt_per_K": {"300 K": -463, "600 K": -256, "900 K": -187}, "undoped_seebeck_coefficient_by_axis_microvolt_per_K": {"a": {"300 K": -329, "600 K": -212, "900 K": -174}, "c": {"300 K": -64, "600 K": -104, "900 K": -117}}, "undoped_conductivity_over_relaxation_time_1e18_per_ohm_m_s": {"300 K": 0.022, "600 K": 0.78, "900 K": 3.1}, "undoped_conductivity_over_relaxation_time_by_axis_1e18_per_ohm_m_s": {"a": {"300 K": 0.028, "600 K": 0.99, "900 K": 3.9}, "c": {"300 K": 0.01, "600 K": 0.37, "900 K": 1.5}}, "undoped_carriers_of_each_sign_per_cm3": {"300 K": 4.2e+17, "600 K": 1.6e+19, "900 K": 6.9e+19}, "fermi_level_below_the_valence_band_top_eV": {"300 K": [-0.14, -0.08, -0.02, 0.07], "600 K": [-0.21, -0.19, -0.11, 0.02], "900 K": [-0.26, -0.25, -0.2, -0.04]}, "conductivity_mass_in_electron_masses": {"300 K": [2.8, 2.9, 2.9, 3.5], "600 K": [4.5, 4.5, 4.5, 5.1], "900 K": [6.3, 6.3, 6.3, 6.8]}, "seebeck_mass_in_electron_masses": {"300 K": [4.1, 4.1, 4.2, 4.8], "600 K": [4.6, 4.6, 4.6, 4.7], "900 K": [4.5, 4.5, 4.5, 4.4]}, "highest_power_factor_over_relaxation_time_1e10_W_per_m_K2_s": {"300 K": 13, "600 K": 21, "900 K": 18}, "doping_at_that_power_factor_per_cm3": {"300 K": 9e+20, "600 K": 1e+21, "900 K": 1e+21}, "seebeck_coefficient_at_that_power_factor_microvolt_per_K": {"300 K": 130, "600 K": 195, "900 K": 203}, "gap_of_these_bands_eV": 0.26}, "structure": {"cell": {"a": 6.349, "c": 5.949}, "sites": [["Rh", "4a", 0, 0, 0], ["As", "4a", 0, 0, 0.4879], ["O", "8b", 0, 0.1876, 0.2619], ["O", "8b", 0, 0.1899, 0.7242]], "relaxed_in": "r²SCAN", "starting_structure": "a calculated one from the Materials Project"}, "ground_state": {"method": "r²SCAN", "program": "dft", "energy_above_hull_meV_per_atom": 0, "magnetic_order": "none"}, "notes_on_the_results": {"notes": ["The undoped crystal's own electrons and holes change the coefficient by 10 μV/K or more up to 10¹⁹ per cm³ at 300 K, up to 10²⁰ at 600 K and up to 10²¹ at 900 K, and the second set's often at heavier doping and lower temperature too. Those values, of which some even have their sign reversed, hang on the gap, and on giving electrons and holes the same relaxation time. r²SCAN usually makes a gap too narrow. HSE06 gives these bands a gap of 1.50 eV.", "The bands have a gap of 0.26 eV, against a gap of 0.25 eV without spin–orbit coupling.", "Within 0.3 eV of their top, the valence bands have maxima at a point near k = (0.01, 0, 0.63) (2 valleys), at a point near k = (0.54, 0, 0.04) (4 valleys, in one spin–orbit branch, 0.10 eV lower), at the zone-boundary point k = (1, 0, 0) (one valley, in one spin–orbit branch, 0.24 eV lower), at a point near k = (0.48, 0.45, 0.05) (2 valleys, in one spin–orbit branch, 0.26 eV lower) and further off at other points. Here k is in the reciprocal axes of the conventional cell. Valleys with a barrier of under 15 meV between them count as one. Where the coupling parts the spins, a valley that is named for a point may lie beside it.", "The highest power factor is sought among the dopings of 10¹⁷ to 10²¹ per cm³ that give the coefficient the carriers' own sign, and leave the Fermi level within 0.5 eV of the gap. At 600 and 900 K it is still rising at one of those limits.", "The remaining notes are on the crystal's structure and ground state.", "In r²SCAN, a gap as narrow as this crystal's is often half the real one, or less."]}, "run_times": {"this_property": ["r²SCAN+SOC single point with band energies, 3 runs (12 atoms, 192 k-points): from 13 s (bands at 20 k-points) to 24 s (bands at 97 k-points) on 16 vCPUs (AMD EPYC), summing to 52 s.", "BoltzTraP2, band interpolation and Boltzmann transport (12 atoms, 12 bands, 117 irreducible k-points): 9 s on 4 vCPUs (AMD EPYC).", "BoltzTraP2, band interpolation and search for valleys (12 atoms, 12 bands, 117 irreducible k-points): 3 s on 4 vCPUs (AMD EPYC).", "Together these used 15 vCPU-minutes."]}}